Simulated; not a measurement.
{"formula": "Ca2Ir2AlSn3", "space_group": "Cm", "property": "Mössbauer parameters", "of": {"nucleus": "193Ir"}, "method": {"name": "r²SCAN", "program": "dft", "known_error": "These runs use's own PAW data, which differ from the ground state's."}, "notes": ["Spin–orbit coupling is left out, which can move the gradients at and beside Ir and Sn. In our tests it moved some heavy elements' by next to nothing, and Bi's in Bi₂Se₃ by over half.", "The line was fitted to shifts from −2.26 to +0.26 mm/s, so one outside that range may be further off."], "structure": {"cell": {"a": 10.823, "b": 4.293, "c": 7.433, "beta": 89.81}, "sites": [["Ca", "2a", 0, 0, 0], ["Ca", "2a", 0.1312, 0, 0.5213], ["Ir", "2a", 0.2713, 0, 0.9924], ["Ir", "2a", 0.8449, 0, 0.5031], ["Al", "2a", 0.7328, 0, 0.8082], ["Sn", "2a", 0.4132, 0, 0.2968], ["Sn", "2a", 0.42, 0, 0.7044], ["Sn", "2a", 0.7026, 0, 0.2007]], "relaxed_in": "r²SCAN", "starting_structure": "a calculated one from the Open Quantum Materials Database"}, "values": {"sites": {"Ir1": {"isomer_shift_mm_per_s": 0.33, "quadrupole_splitting_mm_per_s": -1.22, "Vzz_1e21_V_per_m2": -7.81, "asymmetry": 0.31, "Vzz_axis": "along b"}, "Ir2": {"isomer_shift_mm_per_s": 0.16, "quadrupole_splitting_mm_per_s": -1.18, "Vzz_1e21_V_per_m2": -7.59, "asymmetry": 0.23, "Vzz_axis": "along b"}}, "mean_isomer_shift_mm_per_s": 0.25}, "ground_state": {"method": "r²SCAN", "program": "dft", "energy_above_hull_meV_per_atom": 91, "magnetic_order": "none"}, "notes_on_the_results": {"notes": ["The parameters are for atoms at rest. Velocities are for the γ ray of 73 keV. The splitting has the sign of eQVzz, for the ground level's tabulated quadrupole moment Q of +751 mb (Stone, IAEA, INDC(NDS)-0833, 2021). A site's number counts its element's sites in the structure's order.", "By Löwdin's projections in the DFT code, Ir1's d orbitals hold 8.26 electrons, and dxy + dx²−y² − (dxz + dyz)/2 − dz² is −0.03, with z along the axis of Vzz; Ir2's d orbitals hold 8.25 electrons, and dxy + dx²−y² − (dxz + dyz)/2 − dz² is −0.02, with z along the axis of Vzz. These counts move charge from anions to cations, so they compare only between sites with like neighbours, and to about 0.03 electron. A positive imbalance makes Vzz more positive, but uneven p orbitals, which aren't counted, often outweigh it.", "The isomer shift is against Ir metal, from the density at the nucleus by a straight line that is fitted to the measured shifts of 7 sites. So few sites make the known error itself unsure, and five of them are complex ions, which we calculated in salts of our own choice."]}, "run_times": {"this_property": ["r²SCAN single point with electric field gradients (8 atoms, 2,240 k-points): 2.0 min on 16 vCPUs (Intel Xeon).", "r²SCAN single point with electric field gradients on a coarser k-mesh as a check (8 atoms, 1,080 k-points): 5.0 min on 4 vCPUs (Intel Xeon).", "r²SCAN single point (8 atoms, 540 k-points): 21 s on 16 vCPUs (AMD EPYC).", "Together these used 58 vCPU-minutes."]}}